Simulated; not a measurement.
{"formula": "CdAl4Sb4S", "space_group": "R3m", "property": "self-trapping of a carrier as a small polaron", "of": {"carrier": "hole"}, "method": {"name": "r²SCAN+rVV10 supercell at one k-point, searched from several distortions in PBEsol, with the carrier's self-interaction avoided by taking its energy from an orbital of the distorted, neutral cell and its forces from a run with a twentieth of it", "program": "VASP 6.6.1, with our DFT code for the permittivities", "known_error": "In 34 cases in oxides and halides, of which only three were free holes, it agreed with measurement on whether a carrier traps itself."}, "notes": ["A starting distortion around a single atom was calculated for Sb and S, and for no other element. A lower state may have been missed, since the starting structures covered three of the four sites of Sb.", "Only a few of the crystal's bonds and sites were distorted, so a trap elsewhere isn't ruled out.", "The values leave out spin–orbit coupling.", "The remaining notes are on the crystal's structure and ground state.", "Without spin–orbit coupling, a narrow gap in r²SCAN+rVV10 of a compound of Sb, Te, Hg or Tl can be too wide as well as too narrow.", "With spin–orbit coupling a gap in r²SCAN+rVV10 is usually too narrow, so it needn't be nearer the real one than the gap without."], "values": {"trapping_energy_eV": 0.0}, "structure": {"cell": {"a": 4.325, "c": 52.529}, "sites": [["Cd", "3a", 0, 0, 0], ["Al", "3a", 0, 0, 0.1961], ["Al", "3a", 0, 0, 0.3936], ["Al", "3a", 0, 0, 0.5973], ["Al", "3a", 0, 0, 0.7948], ["Sb", "3a", 0, 0, 0.1452], ["Sb", "3a", 0, 0, 0.5465], ["Sb", "3a", 0, 0, 0.744], ["Sb", "3a", 0, 0, 0.9475], ["S", "3a", 0, 0, 0.3504]], "relaxed_in": "r²SCAN+rVV10", "starting_structure": "a calculated one, made by putting other elements into a structure from the Materials Project or the Crystallography Open Database and relaxing it with the learned potential PET-OMat"}, "ground_state": {"method": "r²SCAN+rVV10", "program": "our DFT code", "energy_above_hull_meV_per_atom": 16, "magnetic_order": "none"}, "notes_on_the_results": {"notes": ["The supercell has 70 atoms, and its images lie 11.4 Å apart. In that cell, at one mean-value k-point, away from Γ, VASP relaxed four starting distortions with PBEsol, in which none bound the hole, and then the likeliest of them with r²SCAN+rVV10. In r²SCAN+rVV10, at that k-point, the undistorted cell's highest filled orbital is 84% on Sb and 15% on Al, counting only what lies within spheres about the atoms.", "No self-trapped hole was found. From the likeliest starting structure it spread too far to count as localised in both functionals, even when the forces that it exerts on the atoms were artificially increased. So the trapping energy is given as 0. A large polaron, wider than the cell, isn't ruled out."]}, "run_times": {"this_property": ["Our DFT code, r²SCAN single point, 2 runs (10 atoms): 10 s (49 k-points) and 15 s (169 k-points) on 4 vCPUs (AMD EPYC).", "Our DFT code, r²SCAN single point with band energies, 2 runs (10 atoms, 49 k-points): 8 s (bands at 3 k-points) and 13 s (bands at 28 k-points) on 4 vCPUs (AMD EPYC).", "Our DFT code, r²SCAN DFPT Γ-point phonons, permittivity and Born charges with their ground state (10 atoms, 100 k-points, 200-point k-mesh for the density and further k-points of its own for the field's response): 5.7 min on 4 vCPUs (Intel Xeon 6975P-C).", "pydefect, finite-size charge corrections: 2 s on 4 vCPUs (AMD EPYC)."]}}